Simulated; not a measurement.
{"formula": "ZnSe2O5", "space_group": "C2/c", "property": "relaxed structure and formation energy", "method": {"name": "r²SCAN", "program": "dft", "known_error": "On oxides and halides in our tests, it missed measured formation enthalpies by 0.07 eV per atom and volumes by 1% on average. Its competing phases and elements may have used any of our builds. Put on one zero, their energies agreed within 0.13 meV per atom in nine of ten, but about one magnetic run in fifty ended in another state."}, "notes": ["A learned potential took the relaxation's first steps, and DFT finished it. No distortion of lower symmetry was looked for, except any that an order of spins or orbitals brings, so the crystal may be unstable against one.", "The hull is built from a list of measured and predicted phases of these elements, in the same method. Most of those were relaxed by a learned potential and then loosely by DFT, which in a few left the potential's cell as it was.", "A label such as O1 counts that element's sites, in the structure's order.", "The formation energy is relative to hcp Zn, trigonal Se and O₂ molecules.", "The gap in r²SCAN is typically 20 to 30% too narrow, by our tests."], "structure": {"cell": {"a": 7.96, "b": 10.628, "c": 5.749, "beta": 118.08}, "sites": [["Zn", "4e", 0, 0.0795, 0.25], ["Se", "8f", 0.1524, 0.3566, 0.1242], ["O", "4e", 0, 0.4227, 0.25], ["O", "8f", 0.1481, 0.0663, 0.6627], ["O", "8f", 0.1908, 0.2091, 0.2336]], "relaxed_in": "r²SCAN", "before_relaxation": {"source": "a guess, made by putting other elements into another crystal's structure, and relaxing or resizing it with learned potentials", "space_group": "C2/c", "cell": {"a": 7.916, "b": 10.659, "c": 5.786, "beta": 118.15}, "sites": [["Zn", "4e", 0, 0.0805, 0.25], ["Se", "8f", 0.1537, 0.3569, 0.1262], ["O", "4e", 0, 0.4233, 0.25], ["O", "8f", 0.1458, 0.0664, 0.6596], ["O", "8f", 0.192, 0.2097, 0.2353]]}}, "values": {"formation_energy_eV_per_atom": -1.009, "energy_above_hull_meV_per_atom": 7, "cohesive_energy_eV_per_atom": 3.6, "band_gap_eV": 3.48, "gap_is_direct": false, "least_direct_gap_eV": 3.64, "density_g_per_cm3": 4.7, "volume_Å3_per_atom": 13.41, "magnetic_order": "none", "dimensions_of_bonding": 3, "is_polar": false, "nearest_neighbours_Å": {"Se–O": 1.66, "Zn–O": 2.08}, "neighbours": {"Zn": "6 O (2 at 2.08, 2 at 2.10 and 2 at 2.15 Å) [ZnO₆ octahedron, angles 76 to 98°]", "Se": "3 O (1 at 1.66, 1 at 1.69 and 1 at 1.82 Å) [SeO₃ trigonal pyramid]", "O1": "2 Se at 1.82 Å (135° apart)", "O2": "1 Se at 1.69 Å and 2 Zn at 2.10 and 2.15 Å", "O3": "1 Se at 1.66 Å and 1 Zn at 2.08 Å (Se–O–Zn 129°)"}, "shortest_distances_of_other_pairs_Å": {"Zn–Zn": 3.33}, "lowest_mixture_of_other_formulas": [{"formula": "ZnSeO3", "space_group": "Pbca", "share_of_atoms": 0.625, "formation_energy_eV_per_atom": -1.193, "structure_is_from": "the Materials Project"}, {"formula": "SeO2", "space_group": "P4_2/mbc", "share_of_atoms": 0.375, "formation_energy_eV_per_atom": -0.705, "structure_is_from": "the Materials Project"}], "energy_above_that_mixture_meV_per_atom": 0}, "measured": ["Measured on ZnSe2O5 (Pbcn): formation enthalpy -888.3 kJ/mol (298 K, approximate, derived from dissolution enthalpy, acid solution calorimetry).", "Measured on ZnSe2O5 (Pbcn): formation enthalpy -888.3 kJ/mol (single crystal, 298.15 K, solution calorimetry).", "Measured on ZnSe2O5 (Pbcn): formation enthalpy -888.3 kJ/mol, or -1.151 eV/atom (single crystal, 298.15 K, solution calorimetry)."], "notes_on_the_results": {"notes": ["Through its 6 O, Zn shares edges with 2 Zn, and corners with 6 Se. Through its 3 O, Se shares corners with 3 Zn and 1 Se (Se–O–Se 135°).", "The crystal lies 7 meV per atom above another structure of this formula, one from the Materials Project in space group Pbcn. That structure has a formation energy of −1.016 eV per atom and 13.4 Å³ per atom, and is listed with 32 atoms in its primitive cell. On its own mesh of k-points, that structure's gap is 3.5 eV in r²SCAN. The Materials Project or the COD lists a sample in that space group.", "The relaxed crystal is itself among the listed phases, one built by analogy with a form of CdSe₂O₅.", "No moments survive from a start with parallel spins.", "The band gap is indirect, from a point near k = (0.43, 0, 0.21) to Γ. The least direct gap lies at a point near k = (0.29, 0, 0.19). Here k is in the reciprocal axes of the conventional cell."]}, "run_times": {"relaxation_and_ground_state": ["The learned potential PET-MAD, first guess at the structure, which DFT may not use (16 atoms): 9 s on 4 vCPUs (AMD EPYC).", "r²SCAN single point (16 atoms, 45 k-points, spin-polarised): 14 s on 4 vCPUs (AMD EPYC).", "r²SCAN single point (16 atoms, 180 k-points): 7 s on 16 vCPUs (AMD EPYC).", "r²SCAN relaxation (16 atoms, 45 k-points, 6 steps): 11 s on 16 vCPUs (AMD EPYC).", "r²SCAN single point with band energies (16 atoms, 45 k-points, bands at 97 k-points): 7 s on 16 vCPUs (AMD EPYC).", "r²SCAN single point with band energies, 2 runs (16 atoms, 45 k-points): 8 s (bands at 10 k-points) and 16 s (bands at 35 k-points) on 4 vCPUs (AMD EPYC).", "Together these used 9.8 vCPU-minutes."]}}